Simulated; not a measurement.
{"formula": "MnAuTe2", "space_group": "R-3m", "property": "magnetocrystalline anisotropy and orbital moments", "method": {"name": "r²SCAN with spin–orbit coupling, in the projected form, by second variation, summed by tetrahedra", "program": "dft", "known_error": "On 20 ferromagnetic metals in our tests, given their measured structures and orders, it had the measured easy direction for 16 and the anisotropy constant within a factor of two for 10, but another order can reverse its sign. r²SCAN has no unique form for spins that can tilt. On 60 random magnets with small cells, in the DFT code but with smearing, older PAW data and coarser k-meshes, the spin–orbit part in its multicollinear form, which we trust less, differed from the projected form's by a median of 21%, and had the other sign for 6. In the projected form, second variation came within 10% of self-consistent runs for 56 of the 58 of those that had both."}, "notes": ["With so heavy an element, second variation can be a third off a self-consistent result.", "The anisotropy is for 0 K, and includes the dipolar energy. We haven't tested the orbital moments against measurements.", "The remaining notes are on the crystal's structure and ground state.", "r²SCAN+rVV10 can give a metal moments that are too large, or that the real one lacks, and can choose the wrong order."], "structure": {"cell": {"a": 4.003, "c": 24.509}, "sites": [["Mn", "3a", 0, 0, 0], ["Au", "3b", 0, 0, 0.5], ["Te", "6c", 0, 0, 0.3953]], "relaxed_in": "r²SCAN+rVV10", "starting_structure": "a calculated one from the Alexandria database"}, "values": {"anisotropy_constant_MJ_per_m3": 4.57, "anisotropy_energy_meV_per_magnetic_atom": 3.2, "easy_axis": "c", "direction_is_clear_of_the_k_point_error": true, "orbital_moments_μB": {"spins along c": {"Mn": 0.063, "Te": 0.052}, "spins along a": {"Mn": 0.027, "Te": 0.015}}}, "ground_state": {"method": "r²SCAN+rVV10", "program": "dft", "energy_above_hull_meV_per_atom": 116, "magnetic_order": "antiferromagnetic"}, "notes_on_the_results": {"notes": ["In the calculated order, spins are parallel out to 8.01 Å, and opposed in all of the Mn–Mn pairs at 8.49 Å and in all at 9.39 Å. The real crystal's pattern can be another.", "Spin–orbit coupling is added to the collinear state by second variation. In r²SCAN the spin moments within atomic spheres are Mn ±4.06, Te ±0.10 μB.", "The easy axis is c. Spins at right angles to it, along a, cost 3.24 meV per magnetic atom more, so K = 4.57 MJ/m³, to within about 0.13 from the k-points and how they are summed.", "In meV per magnetic atom, the energy along a less that along c is made of +3.36 from spin–orbit coupling in second variation with smearing, −0.01 from removing the smearing and −0.11 from the dipolar fields between the atoms (without a sample's shape). Half the change in each element's spin–orbit energy is Mn −0.09, Au +0.60, Te +3.03. That splits what two elements cause together equally between them, and would add up to the first part if second order were exact.", "Orbital moments are means over a site's atoms, projected on orthogonalised (Löwdin) atomic orbitals, in second variation, and positive where parallel to the atom's spin.", "The dipolar part is summed over the spin density of the run without spin–orbit coupling. It leaves out each atom's field on itself, taking an atom to be all the points that lie nearest to it.", "In its projected form, r²SCAN sees the spin density only along the direction that is being tested, so a tilt of the spins away from that direction has no exchange field.", "The finest k-mesh has 5,292 points. The directions' energies are summed on it by tetrahedra, which have no smearing but converge more slowly with the k-mesh. The density, the spin and orbital moments and the elements' shares have a Gaussian smearing of 0.1 eV. The PAW data and the cutoff, of 528 eV, are the defaults of the DFT code."]}, "run_times": {"this_property": ["r²SCAN single point (8 atoms, 196 k-points, spin-polarised): 25 s on 4 vCPUs (Intel Xeon).", "NumPy and SciPy, dipolar sum over the spin density: 6 s on 4 vCPUs (Intel Xeon).", "r²SCAN single point with force-theorem magnetic anisotropy, continued from the converged state, 3 runs (8 atoms, 196 k-points, spin-polarised): from 81 s to 10 min (5,292-point k-mesh for the non-self-consistent bands) on 4 vCPUs (Intel Xeon), summing to 16 min.", "Together these used 66 vCPU-minutes."]}}